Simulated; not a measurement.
{"formula": "ZnN4H8Cl2", "space_group": "C2/m", "property": "phonon spectrum", "method": {"name": "harmonic phonons by finite displacements in r²SCAN+rVV10", "program": "The DFT code for the forces and phonopy 4.13 for the interpolation, with our own scripts for the force constants and sums", "known_error": "In our tests of r²SCAN on insulators without moments, the highest optical frequency at Γ, without any longitudinal shift, was typically 1.3% from the measured one (91 crystals) and the entropy at 298 K 1.2% (62), with nine in ten within about 6 and 4%, but one soft polar mode was 30% too low."}, "notes": ["The force constants are from frozen waves at 6 distinct wavevectors, on a superlattice that is at least 8 Å across.", "The LO–TO splitting is from Born charges and ε∞ found by perturbation theory with r²SCAN.", "The optical frequencies at Γ are without the shift of the longitudinal modes.", "The sums over the modes are given whether or not the crystal survives to each temperature, and leave out anharmonicity and thermal expansion.", "An instability between the calculated wavevectors could be missed, as could a weak one to a uniform strain.", "The Debye temperature is that of a Debye spectrum with the same mean frequency, and can lie far from the usual one, which rests on the sound waves.", "The dispersion's lines are in the reciprocal axes of the conventional cell, and run from Γ up to the wave that doubles the primitive cell. A point with * is interpolated, which is least sure for the lowest branches, and can make a real mode imaginary. At ζ = 0 the longitudinal modes have their shift for that direction. On a superlattice under 10 Å across, a low mode with * can be off by half or more, as one was in our test of HfVGe.", "Wavevectors q are in the reciprocal axes of the conventional cell.", "The remaining notes are on the crystal's structure and ground state.", "The gap in r²SCAN+rVV10 is typically 20 to 30% too narrow, by our tests."], "caution": "Some of these results are doubtful; see the notes after them.", "values": {"has_imaginary_modes": false, "highest_frequency_cm-1": 3464, "optical_frequencies_at_gamma_cm-1": [89, 103, 125, 132, 137, 166, 168, 190, 204, 230, 264, 292, 304, 361, 366, 391, 520, 594, 650, 722, 993, 997, 1145, 1194, 1194, 1197, 1336, 1344, 1370, 1370, 1606, 1625, 1646, 1674, 3364, 3370, 3371, 3371, 3440, 3442, 3443, 3449], "highest_longitudinal_frequency_at_gamma_cm-1": 3464, "frequencies_at_zone_boundary_cm-1": {"q = (1/2, 1/2, 0)": [44, 52, 91, 100, 110, 120, 134, 149, 160, 176, 186, 220, 239, 264, 280, 301, 364, 369, 406, 521, 604, 668, 713, 995, 997, 1162, 1169, 1201, 1202, 1339, 1341, 1368, 1375, 1610, 1628, 1652, 1654, 3366, 3368, 3370, 3374, 3442, 3444, 3445, 3453], "q = (0, 0, 1/2)": [57, 81, 97, 114, 133, 138, 146, 155, 167, 174, 174, 180, 288, 293, 301, 316, 348, 377, 386, 594, 607, 663, 678, 985, 992, 1152, 1160, 1172, 1216, 1361, 1362, 1370, 1376, 1600, 1606, 1622, 1671, 3365, 3366, 3370, 3372, 3439, 3442, 3444, 3459], "q = (1/2, 1/2, 1/2)": [57, 84, 100, 112, 123, 129, 148, 152, 164, 172, 181, 194, 281, 286, 302, 316, 349, 371, 389, 601, 605, 663, 675, 988, 990, 1156, 1160, 1177, 1198, 1361, 1361, 1371, 1376, 1595, 1616, 1649, 1663, 3364, 3369, 3371, 3373, 3440, 3441, 3448, 3449], "q = (1, 0, 0)": [60, 85, 85, 90, 108, 125, 130, 139, 145, 180, 199, 223, 238, 264, 283, 289, 361, 373, 418, 508, 634, 669, 710, 993, 1000, 1160, 1172, 1184, 1214, 1332, 1351, 1360, 1384, 1590, 1617, 1635, 1666, 3366, 3367, 3369, 3377, 3441, 3443, 3447, 3456], "q = (1, 0, 1/2)": [66, 74, 105, 108, 109, 114, 146, 151, 170, 175, 190, 191, 268, 275, 300, 320, 350, 369, 394, 588, 600, 670, 689, 987, 992, 1154, 1160, 1175, 1198, 1356, 1357, 1377, 1379, 1595, 1643, 1653, 1666, 3361, 3370, 3370, 3381, 3438, 3444, 3444, 3445]}, "dispersion_cm-1": {"(ζ, 0, 0)": {"ζ = 0": [0, 0, 0, 89, 116, 125, 132, 141, 166, 168, 190, 230, 255, 268, 292, 304, 361, 366, 406, 520, 613, 650, 722, 993, 997, 1145, 1194, 1194, 1197, 1336, 1344, 1370, 1370, 1606, 1625, 1655, 1674, 3364, 3370, 3371, 3374, 3440, 3442, 3443, 3455], "ζ = 1/2*": [43, 48, 72, 96, 112, 124, 132, 138, 161, 170, 184, 233, 247, 265, 292, 296, 361, 369, 412, 515, 623, 661, 718, 993, 999, 1156, 1174, 1193, 1210, 1338, 1343, 1365, 1377, 1597, 1635, 1648, 1658, 3365, 3369, 3370, 3375, 3440, 3443, 3444, 3455], "ζ = 1": [60, 85, 85, 90, 108, 125, 130, 139, 145, 180, 199, 223, 238, 264, 283, 289, 361, 373, 418, 508, 634, 669, 710, 993, 1000, 1160, 1172, 1184, 1214, 1332, 1351, 1360, 1384, 1590, 1617, 1635, 1666, 3366, 3367, 3369, 3377, 3441, 3443, 3447, 3456]}, "(0, ζ, 0)": {"ζ = 0": [0, 0, 0, 89, 103, 125, 137, 162, 166, 168, 190, 204, 235, 264, 292, 304, 366, 370, 391, 520, 594, 673, 722, 997, 997, 1145, 1194, 1197, 1198, 1336, 1344, 1370, 1372, 1613, 1625, 1646, 1674, 3364, 3371, 3371, 3371, 3442, 3443, 3449, 3452], "ζ = 1/2*": [44, 57, 77, 99, 109, 124, 131, 149, 161, 182, 185, 208, 236, 263, 288, 296, 363, 371, 402, 519, 602, 671, 712, 995, 999, 1152, 1185, 1190, 1206, 1333, 1346, 1365, 1379, 1617, 1621, 1632, 1670, 3366, 3368, 3369, 3375, 3441, 3444, 3447, 3453], "ζ = 1": [60, 85, 85, 90, 108, 125, 130, 139, 145, 180, 199, 223, 238, 264, 283, 289, 361, 373, 418, 508, 634, 669, 710, 993, 1000, 1160, 1172, 1184, 1214, 1332, 1351, 1360, 1384, 1590, 1617, 1635, 1666, 3366, 3367, 3369, 3377, 3441, 3443, 3447, 3456]}, "(0, 0, ζ)": {"ζ = 0": [0, 0, 0, 89, 103, 125, 132, 161, 166, 168, 190, 221, 230, 264, 292, 304, 361, 366, 396, 520, 619, 650, 722, 993, 997, 1145, 1194, 1197, 1220, 1337, 1344, 1370, 1370, 1606, 1625, 1646, 1674, 3364, 3370, 3371, 3371, 3440, 3442, 3443, 3462], "ζ = 1/4*": [42, 54, 96, 101, 108, 128, 138, 158, 165, 167, 210, 210, 241, 275, 303, 307, 349, 370, 393, 543, 637, 643, 706, 989, 995, 1147, 1177, 1182, 1218, 1348, 1354, 1370, 1375, 1603, 1623, 1627, 1673, 3364, 3367, 3369, 3375, 3439, 3442, 3443, 3460], "ζ = 1/2": [57, 81, 97, 114, 133, 138, 146, 155, 167, 174, 174, 180, 288, 293, 301, 316, 348, 377, 386, 594, 607, 663, 678, 985, 992, 1152, 1160, 1172, 1216, 1361, 1362, 1370, 1376, 1600, 1606, 1622, 1671, 3365, 3366, 3370, 3372, 3439, 3442, 3444, 3459]}}, "density_of_states": {"bin_width_cm-1": 200, "percent_of_modes": [24, 17, 3, 7, 4, 7, 11, 1, 8, 0, 0, 0, 0, 0, 0, 0, 9, 9]}, "mean_frequency_cm-1": 1162, "mean_frequency_by_element_cm-1": {"Zn": 141, "N": 648, "H": 1802, "Cl": 141}, "debye_temperature_of_the_mean_frequency_K": 2229, "widest_gap_cm-1": 1687, "branch_groups": [{"branches": 16, "range_cm-1": [0, 322], "kinetic_energy_percent": {"Cl": 37, "N": 35, "Zn": 17, "H": 10}}, {"branches": 2, "range_cm-1": [344, 377], "kinetic_energy_percent": {"N": 68, "H": 22}}, {"branches": 1, "range_cm-1": [386, 418], "kinetic_energy_percent": {"N": 68, "H": 27}}, {"branches": 4, "range_cm-1": [508, 723], "kinetic_energy_percent": {"H": 83, "N": 16}}, {"branches": 2, "range_cm-1": [985, 1000], "kinetic_energy_percent": {"N": 88, "H": 12}}, {"branches": 4, "range_cm-1": [1145, 1220], "kinetic_energy_percent": {"H": 89, "N": 11}}, {"branches": 4, "range_cm-1": [1332, 1384], "kinetic_energy_percent": {"H": 81, "N": 19}}, {"branches": 4, "range_cm-1": [1590, 1674], "kinetic_energy_percent": {"H": 95}}, {"branches": 4, "range_cm-1": [3361, 3381], "kinetic_energy_percent": {"H": 96}}, {"branches": 4, "range_cm-1": [3438, 3464], "kinetic_energy_percent": {"H": 91}}], "zero_point_energy_meV_per_atom": 216.1, "vibrational_free_energy_meV_per_atom": {"50 K": 216, "100 K": 215, "200 K": 207, "298 K": 196, "600 K": 138, "1000 K": 24}, "vibrational_entropy_J_per_K_mol_atoms": {"50 K": 1.3, "100 K": 4.1, "200 K": 9.4, "298 K": 13.5, "600 K": 22.9, "1000 K": 31.8}, "isochoric_heat_capacity_J_per_K_mol_atoms": {"50 K": 2.6, "100 K": 5.8, "200 K": 9.3, "298 K": 11.3, "600 K": 15.8, "1000 K": 19.1}, "isochoric_specific_heat_at_298_K_J_per_g_K": 0.847, "mean_on_site_force_constant_N_per_m": {"Zn": 117, "N": 770, "H": 271, "Cl": 47}, "rms_displacement_along_one_axis_at_298_K_Å": {"Zn": 0.13, "N": 0.125, "H": 0.194, "Cl": 0.129}, "rms_displacement_along_one_axis_at_0_K_Å": {"Zn": 0.052, "N": 0.066, "H": 0.137, "Cl": 0.062}, "rms_displacement_by_axis_at_298_K_Å": {"Zn": {"a": 0.153, "b": 0.127, "c": 0.098}, "N": {"a": 0.136, "b": 0.128, "c": 0.108}, "H": {"a": 0.204, "b": 0.2, "c": 0.175}, "Cl": {"a": 0.118, "b": 0.139, "c": 0.131}}}, "structure": {"cell": {"a": 8.854, "b": 7.881, "c": 4.111, "beta": 106.53}, "sites": [["Zn", "2a", 0, 0, 0], ["N", "8j", 0.0509, 0.1901, 0.3911], ["H", "8j", 0.0525, 0.3086, 0.2909], ["H", "8j", 0.161, 0.1644, 0.5457], ["Cl", "4i", 0.2913, 0, 0.0316]], "relaxed_in": "r²SCAN+rVV10", "starting_structure": "a measured one from the Crystallography Open Database"}, "ground_state": {"method": "r²SCAN+rVV10", "program": "dft", "energy_above_hull_meV_per_atom": 150, "magnetic_order": "none"}, "notes_on_the_results": {"notes": ["The zone's boundary is listed only where a wave doubles the cell. The softest mode there has 44% of its kinetic energy on Zn, 26% on Cl and 26% on N.", "The displacements are rough, since they rest on long waves that slide layers, chains or molecules past one another."]}, "run_times": {"this_property": ["r²SCAN+rVV10 single point, 27 runs (15 atoms, 96 k-points): 8 to 15 s each on 4 vCPUs (AMD EPYC), summing to 5.8 min.", "r²SCAN+rVV10 single point, 87 runs (30 atoms, 48 k-points): 6 to 11 s each on 16 vCPUs (AMD EPYC), summing to 12 min.", "r²SCAN DFPT permittivity and Born charges with their ground state (15 atoms, 75 k-points, further k-points of its own for the field's response): 18 s on 4 vCPUs (Intel Xeon Platinum 8259CL).", "phonopy, phonon spectrum and thermal properties from given force constants (15 atoms): 5 s on 4 vCPUs (AMD EPYC).", "phonopy, phonon density of states from given force constants (15 atoms): 2 s on 4 vCPUs (AMD EPYC).", "phonopy, phonon dispersion from given force constants (15 atoms): 2 s on 4 vCPUs (AMD EPYC).", "Together these used 3.7 vCPU-hours."]}}